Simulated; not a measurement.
{"formula": "CaBiTiO5", "space_group": "P2_1/c", "property": "Bader charges", "method": {"name": "r²SCAN, with Bader's analysis of the density", "program": "our DFT code", "known_error": "In our tests on over 100 crystals, our DFT code's and VASP's mean charges of an element differed by 0.01 e in the median, and by about 0.3 e at most, in perchlorates, where our DFT code's match a calculation with all the electrons."}, "notes": ["A Bader charge is not an oxidation state: in a salt it's usually smaller, and in an alloy it also counts how the atoms share the space.", "Our own script averages the atoms' charges, and gives any maximum of the density on a bond between two like atoms of a non-metal or metalloid to those atoms.", "Electrons between the atoms, as in an electride, count as an atom's unless the density has a maximum there.", "The values leave out spin–orbit coupling."], "caution": "The crystal's structure or ground state is in some doubt; see the notes after the results.", "values": {"mean_charges_e": {"Ca": 1.63, "Bi": 2.2, "Ti": 2.25, "O": -1.22}, "mean_basin_volumes_Å3": {"Ca": 12.6, "Bi": 17.5, "Ti": 8.1, "O": 17.7}}, "structure": {"cell": {"a": 5.802, "b": 10.778, "c": 8.561, "beta": 107.77}, "sites": [["Ca", "4e", 0.0332, 0.0978, 0.1758], ["Bi", "4e", 0.4747, 0.1017, 0.8448], ["Ti", "4e", 0.3774, 0.6188, 0.053], ["O", "4e", 0.2164, 0.7336, 0.5077], ["O", "4e", 0.2263, 0.5373, 0.1818], ["O", "4e", 0.2775, 0.036, 0.0101], ["O", "4e", 0.3367, 0.2071, 0.3426], ["O", "4e", 0.352, 0.541, 0.853]], "relaxed_in": "r²SCAN", "starting_structure": "a calculated one from the Materials Project"}, "ground_state": {"method": "r²SCAN", "program": "our DFT code", "energy_above_hull_meV_per_atom": 137, "magnetic_order": "none"}, "notes_on_the_results": {"notes": ["The remaining notes are on the crystal's structure and ground state.", "Learned potentials relaxed some other structures of this formula and put them higher, and DFT didn't calculate them, so one may still be lower.", "The ground state's Fermi level lies about 0.5 eV above a gap of about 0.9 eV, with 4 electrons between them for every 32 atoms, and about 0.6 eV below a gap of about 2.7 eV, with 4 holes between them for every 32 atoms."]}, "run_times": {"this_property": ["Our DFT code, r²SCAN single point with Bader charges (32 atoms, 192 k-points): 50 s on 16 vCPUs (Intel Xeon)."]}}